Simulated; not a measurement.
{"formula": "BiCuOTe", "space_group": "P4/nmm", "property": "Seebeck coefficient against doping and temperature", "of": {"carriers": "electrons"}, "method": {"name": "Boltzmann equation at a constant relaxation time, on HSE06's bands with spin–orbit coupling, as our own script fitted them to its levels and r²SCAN's", "program": "The DFT code and BoltzTraP2 26.3.1", "known_error": "In our tests on five undoped semimetals at 300 K, it had the wrong sign in two, and missed the measured coefficients by 8 to 79 μV/K, while it gave another, Fe₂VAl, a false gap of about 1 eV. In later tests with the DFT code on ScAs and WSi₂, whose bands overlap by over 1 eV, it had the right signs, and missed their small coefficients by up to 7 μV/K. In our tests on 16 doped crystals with gaps under 1 eV in r²SCAN, it missed 66 measured coefficients by 20 μV/K in the median, and nine in ten by under 70."}, "notes": ["BoltzTraP2 interpolated the bands from 403 k-points that symmetry leaves distinct, and misses further points near the edges by about 1 meV.", "Each mass is that of one parabolic band with as many electrons and the same conductivity or Seebeck coefficient. Those are of the electrons alone, and count the undoped crystal's own among them.", "The values without an axis are for grains of all orientations side by side.", "While one sign of carrier conducts, the coefficient depends on how the relaxation time changes with energy, and not on its length. The second set of values has scattering in proportion to the density of states, which in doped crystals missed measurements by more, nearly always falling short, and sometimes had the wrong sign.", "Doping only moves the Fermi level in the static crystal's bands, which is crude at 10²¹ per cm³. Phonon drag and polarons are left out, and whether the crystal can be so doped or so heated isn't calculated.", "The remaining notes are on the crystal's structure and ground state.", "r²SCAN puts Cu's and Ag's filled d levels too high, so such a compound's gap is typically 0.6 to 1.1 eV too narrow, and can close."], "caution": "Some of these results are doubtful; see the notes after them.", "values": {"net_doping_per_cm3": [1e+18, 1e+19, 1e+20, 1e+21], "seebeck_coefficient_microvolt_per_K": {"300 K": [-402, -258, -106, -36], "600 K": [-71, -191, -184, -70], "900 K": [-47, -75, -189, -99]}, "seebeck_coefficient_with_scattering_by_density_of_states_microvolt_per_K": {"300 K": [-318, -197, -46, 7], "600 K": [-129, -177, -106, -3], "900 K": [-106, -116, -126, -21]}, "seebeck_coefficient_by_axis_microvolt_per_K": {"a": {"300 K": [-398, -256, -102, -37], "600 K": [-46, -174, -178, -70], "900 K": [-18, -47, -178, -99]}, "c": {"300 K": [-426, -268, -126, -35], "600 K": [-200, -272, -205, -69], "900 K": [-190, -205, -231, -99]}}, "conductivity_over_relaxation_time_1e18_per_ohm_m_s": {"300 K": [0.13, 1.2, 11, 73], "600 K": [1.5, 1.8, 10, 68], "900 K": [5.6, 5.8, 10, 62]}, "conductivity_over_relaxation_time_by_axis_1e18_per_ohm_m_s": {"a": {"300 K": [0.16, 1.5, 13, 82], "600 K": [1.8, 2.3, 12, 77], "900 K": [7.0, 7.1, 12, 71]}, "c": {"300 K": [0.065, 0.6, 6.2, 55], "600 K": [0.7, 0.99, 6.2, 50], "900 K": [2.8, 3.0, 6.5, 45]}}, "undoped_seebeck_coefficient_microvolt_per_K": {"300 K": -62, "600 K": -52, "900 K": -44}, "undoped_seebeck_coefficient_with_scattering_by_density_of_states_microvolt_per_K": {"300 K": 27, "600 K": -120, "900 K": -105}, "undoped_seebeck_coefficient_by_axis_microvolt_per_K": {"a": {"300 K": -42, "600 K": -27, "900 K": -15}, "c": {"300 K": -178, "600 K": -186, "900 K": -188}}, "undoped_conductivity_over_relaxation_time_1e18_per_ohm_m_s": {"300 K": 0.049, "600 K": 1.4, "900 K": 5.6}, "undoped_conductivity_over_relaxation_time_by_axis_1e18_per_ohm_m_s": {"a": {"300 K": 0.063, "600 K": 1.8, "900 K": 7.0}, "c": {"300 K": 0.021, "600 K": 0.68, "900 K": 2.8}}, "undoped_carriers_of_each_sign_per_cm3": {"300 K": 2.4e+17, "600 K": 8.3e+18, "900 K": 3.8e+19}, "fermi_level_above_the_conduction_band_bottom_eV": {"300 K": [-0.07, 0.0, 0.1, 0.33], "600 K": [-0.08, -0.06, 0.07, 0.31], "900 K": [-0.07, -0.06, 0.02, 0.28]}, "conductivity_mass_in_electron_masses": {"300 K": [0.24, 0.24, 0.25, 0.39], "600 K": [0.27, 0.27, 0.28, 0.41], "900 K": [0.32, 0.32, 0.33, 0.45]}, "seebeck_mass_in_electron_masses": {"300 K": [0.72, 0.73, 0.83, 1.2], "600 K": [0.85, 0.86, 0.92, 1.2], "900 K": [0.98, 0.98, 1.0, 1.2]}, "highest_power_factor_over_relaxation_time_1e10_W_per_m_K2_s": {"300 K": 13, "600 K": 39, "900 K": 66}, "doping_at_that_power_factor_per_cm3": {"300 K": 2e+20, "600 K": 3e+20, "900 K": 5e+20}, "seebeck_coefficient_at_that_power_factor_microvolt_per_K": {"300 K": -87, "600 K": -120, "900 K": -132}, "with_a_coefficient_of_at_least_100_microvolt_per_K": {"highest_power_factor_over_relaxation_time_1e10_W_per_m_K2_s": {"300 K": 13}, "doping_at_that_power_factor_per_cm3": {"300 K": 1e+20}, "seebeck_coefficient_at_that_power_factor_microvolt_per_K": {"300 K": -101}}, "gap_of_these_bands_eV": 0.2}, "structure": {"origin_choice": 2, "cell": {"a": 4.026, "c": 9.644}, "sites": [["Bi", "2c", 0.25, 0.25, 0.3741], ["Cu", "2a", 0.75, 0.25, 0], ["O", "2b", 0.75, 0.25, 0.5], ["Te", "2c", 0.25, 0.25, 0.8219]], "relaxed_in": "r²SCAN", "starting_structure": "a calculated one from the Materials Project"}, "ground_state": {"method": "r²SCAN", "program": "dft", "energy_above_hull_meV_per_atom": 24, "magnetic_order": "none"}, "notes_on_the_results": {"notes": ["The bands are r²SCAN's, corrected by a fit to HSE06's own levels at 52 k-points. Near the edges the fit misses a point that is left out of it by about 9 meV, on average.", "The bands have a gap of 0.20 eV, against an overlap of 0.10 eV in r²SCAN with spin–orbit coupling. HSE06 was made self-consistent on a thin k-mesh, which can widen a narrow gap by about 0.05 eV.", "Within 0.3 eV of their bottom, the conduction bands have minima at Γ (one valley), at M (one valley, shared by 2 bands, 0.01 eV higher), at a point near k = (0.35, 0.35, 0.5) (4 valleys, 0.10 eV higher) and at Z (one valley, 0.14 eV higher). Here k is in the reciprocal axes of the conventional cell. Valleys with a barrier of under 15 meV between them count as one.", "The undoped crystal's own electrons and holes change the coefficient by 10 μV/K or more up to 10¹⁸ per cm³ at 300 K, up to 10¹⁹ at 600 K and up to 10²⁰ at 900 K, and the second set's often at heavier doping and lower temperature too. Those values hang on the gap, and on giving electrons and holes the same relaxation time.", "The undoped values hang on the gap, and the coefficient above all on the assumption that electrons and holes have the same relaxation time. At 300 K the two sets disagree even in its sign, so the bands alone don't settle it.", "The highest power factor is sought among the dopings of 10¹⁷ to 10²¹ per cm³ that give the coefficient the carriers' own sign, and leave the Fermi level within 0.5 eV of the gap. At 300 K its coefficient is under 100 μV/K in size, so the carriers' own conduction of heat would leave a poor thermoelectric."]}, "run_times": {"this_property": ["r²SCAN+SOC single point with band energies, 10 runs (8 atoms, 300 k-points): from 12 s (bands at 5 k-points) to 25 s (bands at 124 k-points) on 16 vCPUs (AMD EPYC), summing to 3.2 min.", "Gaussian-process model of a hybrid's correction to the bands, 4 runs: 1 s each on 4 vCPUs (AMD EPYC), summing to 4 s.", "HSE06+SOC single point with band energies, 3 runs (8 atoms, 32 k-points, light settings): from 89 s (bands at 12 k-points) to 99 s (bands at 18 k-points) on 16 vCPUs (AMD EPYC), summing to 4.8 min.", "BoltzTraP2, band interpolation and Boltzmann transport (8 atoms, 5 bands, 403 irreducible k-points): 11 s on 4 vCPUs (AMD EPYC).", "BoltzTraP2, band interpolation and search for valleys (8 atoms, 5 bands, 403 irreducible k-points): 11 s on 4 vCPUs (AMD EPYC).", "Together these used 2.1 vCPU-hours."]}}